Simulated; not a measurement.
{"formula": "La6IrBr11", "space_group": "C2/m", "property": "relaxed structure and formation energy", "method": {"name": "r²SCAN+rVV10", "program": "dft"}, "notes": ["A learned potential took the relaxation's first steps, and DFT finished it. No distortion of lower symmetry was looked for, except any that an order of spins or orbitals brings, so the crystal may be unstable against one.", "The values with spin–orbit coupling rest on a further run, with no atom moved. All the others leave it out.", "The hull is built from a list of measured and predicted phases of these elements, in the same method. Most of those were relaxed by a learned potential and then loosely by DFT, which in a few left the potential's cell as it was.", "In our tests the cohesive energies of 22 transition metals missed by 0.4 eV per atom on average, and a compound carries its elements' errors in proportion.", "A label such as La1 counts that element's sites, in the structure's order.", "The formation energy is relative to double hcp La, fcc Ir and solid Br₂.", "Our list of phases has no other structure of this formula, so none was compared."], "caution": "Some of these results are doubtful; see the notes after them.", "values": {"formation_energy_eV_per_atom": -2.052, "energy_above_hull_meV_per_atom": 0, "cohesive_energy_eV_per_atom": 4.79, "band_gap_eV": 0.76, "gap_is_direct": true, "least_direct_gap_eV": 0.76, "density_g_per_cm3": 5.59, "volume_Å3_per_atom": 31.45, "magnetic_order": "none", "formation_energy_with_spin_orbit_eV_per_atom": -2.048, "band_gap_with_spin_orbit_eV": 0.77, "least_direct_gap_with_spin_orbit_eV": 0.77, "dimensions_of_bonding": 3, "is_polar": false, "nearest_neighbours_Å": {"La–Ir": 2.58, "La–Br": 3.02}, "neighbours": {"La1": "1 Ir at 2.58 Å and 6 Br at 3.02 to 3.25 Å", "La2": "7 Br at 3.04 to 3.41 Å and 1 Ir at 3.14 Å", "Ir": "6 La (2 at 2.58 and 4 at 3.14 Å, the nearest two 180° apart) [octahedron, uneven bonds, angles 82 to 98°]", "Br1": "6 La (2 at 3.02 and 4 at 3.21 Å)", "Br2": "3 La (2 at 3.09 and 1 at 3.25 Å)", "Br3": "4 La at 3.08 to 3.41 Å", "Br4": "3 La (1 at 3.03, 1 at 3.04 and 1 at 3.08 Å)"}, "lowest_mixture_of_other_formulas": [{"formula": "La2Br5", "space_group": "P2_1/m", "share_of_atoms": 0.389, "formation_energy_eV_per_atom": -2.213, "structure_is_from": "the Materials Project"}, {"formula": "La3IrBr3", "space_group": "I4_132", "share_of_atoms": 0.389, "formation_energy_eV_per_atom": -1.705, "structure_is_from": "the Materials Project"}, {"formula": "LaBr3", "space_group": "P6_3/m", "share_of_atoms": 0.222, "formation_energy_eV_per_atom": -2.301, "structure_is_from": "the Materials Project"}], "energy_above_that_mixture_meV_per_atom": -17}, "structure": {"cell": {"a": 11.027, "b": 13.462, "c": 7.663, "beta": 95.46}, "sites": [["La", "4i", 0.1845, 0, 0.2334], ["La", "8j", 0.1356, 0.1526, 0.7763], ["Ir", "2a", 0, 0, 0], ["Br", "2c", 0, 0, 0.5], ["Br", "4i", 0.3115, 0, 0.6345], ["Br", "8j", 0.1223, 0.2215, 0.3601], ["Br", "8j", 0.1485, 0.3591, 0.9388]], "relaxed_in": "r²SCAN+rVV10", "before_relaxation": {"source": "a guess, made by putting other elements into another crystal's structure, and relaxing or resizing it with learned potentials", "space_group": "C2/m", "cell": {"a": 11.128, "b": 13.564, "c": 7.707, "beta": 95.63}, "sites": [["La", "4i", 0.1825, 0, 0.2296], ["La", "8j", 0.1369, 0.1533, 0.7699], ["Ir", "2a", 0, 0, 0], ["Br", "2c", 0, 0, 0.5], ["Br", "4i", 0.308, 0, 0.6287], ["Br", "8j", 0.1227, 0.22, 0.3598], ["Br", "8j", 0.1497, 0.3575, 0.9389]]}}, "notes_on_the_results": {"notes": ["Through its 6 Br, La1 shares faces with 2 La, edges with 4 La, and corners with 3 La (La–Br–La 83 to 180°). Through its 7 Br, La2 shares faces with 2 La, edges with 5 La, and corners with 4 La. That count leaves out Ir.", "The relaxed crystal is itself among the listed phases, one built by analogy with a form of Pr₆IrCl₁₁.", "No moments survive from a start with parallel spins.", "The band gap is direct, at the zone-boundary point k = (0, 1, 0.5). Here k is in the reciprocal axes of the conventional cell.", "In our tests on compounds of Rh, Ir, Pd, Pt or Au with oxygen or a halogen, so narrow a gap in r²SCAN+rVV10 was typically 45 to 65% narrower than HSE06's, which may itself be too wide."], "on_the_method": {"known_error": "On compounds with a large volume per atom in our tests, it missed measured formation enthalpies by 0.06 eV per atom and volumes by 1.7% on average. Its competing phases and elements may have used any of our builds. Put on one zero, their energies agreed within 0.13 meV per atom in nine of ten, but about one magnetic run in fifty ended in another state."}}, "run_times": {"relaxation_and_ground_state": ["The learned potential PET-MAD, first guess at the structure, which DFT may not use (18 atoms): 10 s on 4 vCPUs (AMD EPYC).", "r²SCAN+rVV10 single point, 3 runs (18 atoms): from 11 s (16 k-points, spin-polarised) to 29 s (96 k-points) on 16 vCPUs (Intel Xeon), summing to 52 s.", "r²SCAN+rVV10 single point (18 atoms, 24 k-points): 27 s on 4 vCPUs (Intel Xeon).", "r²SCAN+rVV10 relaxation (18 atoms, 36 k-points, 6 steps): 21 s on 16 vCPUs (Intel Xeon).", "r²SCAN+rVV10 single point with band energies, 2 runs (18 atoms, 48 k-points): 23 s (bands at 28 k-points) and 42 s (bands at 65 k-points) on 16 vCPUs (Intel Xeon).", "r²SCAN+rVV10+SOC single point with band energies (18 atoms, 24 k-points, bands at 10 k-points): 30 s on 16 vCPUs (AMD EPYC).", "Together these used 47 vCPU-minutes."]}}